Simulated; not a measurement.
{"formula": "Rb2Cu3FeF12", "space_group": "P1", "property": "orbital make-up of the electronic states", "method": {"name": "r²SCAN+U (U = 3 eV on Cu and 2.5 eV on Fe), with Löwdin's projections of the states", "program": "our DFT code", "known_error": "In our tests on eleven compounds of Cr to Ni, VASP's U, which acts on other orbitals than our DFT code's, gave the d states 1 to 9 points more of the valence edge, in one made the lowest empty state another band's, and moved the d states' centre up by up to 0.4 eV and the anion's p down by up to 0.6 in the five where those were compared, while another choice of orbitals often changes a share by 10 to 60% of itself."}, "notes": ["Our DFT code projects the states on free atoms' orbitals, made orthogonal by Löwdin's method, and our own script averages over energy, so counts and shares are approximate.", "A shell's centre is the mean energy of the middle 80% of its filled states, over all its element's atoms, and its marks are the means around their 10% and 90% points. Its count includes its share of the bonds, so a formally empty shell has one too.", "What a shell has below the lowest energy that is counted, as in the 2s bands of N, O and F, is left out, so its count can be short.", "Energies are from the valence-band top, and states are counted down to −12 eV, or −17 for Rb 4p. A shell may have gaps between its marks, so its centre is a mean and needn't be a level. Weight in a distant band can pull a mark far out, and the centre too.", "The U lowers the filled states of the shell that it acts on and raises the empty ones, so these figures depend on its size.", "The shares of the highest filled and the lowest empty state are means over any states that are degenerate with them. Those within 0.3 eV can differ, since a flatter band nearby can outweigh that state.", "The rest of the states lies in shells that aren't named, such as most elements' outer s, or in no orbital, as between the atoms. Most metals' empty p shells aren't projected on, so their neighbours' counts and shares take in part of that weight.", "These states are calculated without spin–orbit coupling, which would split Rb 4p.", "The remaining notes are on the crystal's structure and ground state.", "In our tests on five chlorides and bromides, the gap in r²SCAN with a U was up to 1.5 eV too narrow. We have tested no fluoride, whose gap may be several eV too narrow.", "r²SCAN+U can choose the wrong magnetic order, or give one to a crystal that really has none.", "Where Cu is beyond divalent, the gap and the moments can be false: r²SCAN with a U gave both to LaCuO₃, whose films are paramagnetic metals (Wang et al., arXiv:2504.07369, 2025).", "With a U, an order of the d orbitals can distort a crystal far more than it really does."], "caution": "The crystal's structure or ground state is in some doubt; see the notes after the results.", "structure": {"cell": {"a": 6.972, "b": 7.233, "c": 7.283, "alpha": 92.57, "beta": 118.18, "gamma": 118.04}, "sites": [["Rb", "1a", 0, 0, 0], ["Rb", "1a", 0.4755, 0.2422, 0.7154], ["Cu", "1a", 0.2365, 0.6493, 0.324], ["Cu", "1a", 0.7318, 0.1509, 0.3188], ["Cu", "1a", 0.7319, 0.6493, 0.3243], ["Fe", "1a", 0.233, 0.6501, 0.8198], ["F", "1a", 0.0033, 0.744, 0.6695], ["F", "1a", 0.0913, 0.5747, 0.9977], ["F", "1a", 0.3831, 0.7393, 0.6488], ["F", "1a", 0.4762, 0.5717, 0.9766], ["F", "1a", 0.4786, 0.5723, 0.3879], ["F", "1a", 0.4849, 0.9913, 0.3872], ["F", "1a", 0.4906, 0.9597, 0.018], ["F", "1a", 0.5887, 0.3222, 0.235], ["F", "1a", 0.8739, 0.9777, 0.3955], ["F", "1a", 0.9707, 0.3087, 0.2423], ["F", "1a", 0.9748, 0.3449, 0.619], ["F", "1a", 0.9887, 0.7192, 0.2648]], "relaxed_in": "r²SCAN+U (U = 3 eV on Cu and 2.5 eV on Fe)", "starting_structure": "a guess, made by putting other elements into another crystal's structure, and relaxing or resizing it with learned potentials"}, "values": {"filled_shells": {"Rb 4p": {"electrons_per_atom": 6.0, "centre_eV": -8.64, "lower_mark_eV": -8.7, "upper_mark_eV": -8.5}, "Cu 3d": {"electrons_per_atom": 8.9, "centre_eV": -3.87, "lower_mark_eV": -6.6, "upper_mark_eV": -1.2}, "Fe 3d": {"electrons_per_atom": 5.5, "centre_eV": -6.03, "lower_mark_eV": -7.4, "upper_mark_eV": -2.2}, "F 2p": {"electrons_per_atom": 5.7, "centre_eV": -3.21, "lower_mark_eV": -5.6, "upper_mark_eV": -1.6}}, "shares_within_0.3_eV_of_the_valence_band_top_percent": {"Cu 3d": 56, "F 2p": 40, "Fe 3d": 2, "the rest": 2}, "shares_within_0.3_eV_of_the_conduction_band_bottom_percent": {"Cu 3d": 60, "F 2p": 36, "Fe 3d": 1, "the rest": 3}, "shares_of_the_highest_filled_state_percent": {"Cu 3d": 52, "F 2p": 43, "Fe 3d": 3, "the rest": 2}, "shares_of_the_lowest_empty_state_percent": {"Cu 3d": 65, "F 2p": 32, "the rest": 3}}, "ground_state": {"method": "r²SCAN+U", "program": "our DFT code", "energy_above_hull_meV_per_atom": 2, "magnetic_order": "antiferromagnetic", "kind_of_order_is_decided_in_this_method": false}, "notes_on_the_results": {"notes": ["The highest energy at which Rb 4p holds most of the states is −8.51 eV, and the next band begins 0.55 eV above that.", "The remaining notes are on the crystal's structure and ground state.", "The crystal's relaxation began in space group R-3m with 18 atoms in the primitive cell, and didn't keep that symmetry.", "The magnetic order is undecided, since the lowest states are too close to rank with confidence.", "The electrons with a U may settle in several states, and this is the lowest that a search found in this cell."]}, "run_times": {"this_property": ["Our DFT code, r²SCAN+U single point with density of states (36 atoms, 75 k-points, 405-point k-mesh for the density of states, spin-polarised): 12 min on 16 vCPUs (Intel Xeon)."]}}